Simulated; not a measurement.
{"formula": "NaO2", "space_group": "Pnnm", "property": "electric field gradients and quadrupole couplings", "method": {"name": "r²SCAN", "program": "dft", "known_error": "In our tests on 74 crystals, none a known magnet or with a U, 83 quadrupole couplings lay typically 10% from the measured ones, but small ones can be far off, and in four salts with nearly degenerate d orbitals Fe's Mössbauer splittings were mostly 1.6 to 3 times too large."}, "notes": ["The gradients are for atoms at rest. Vzz is the tensor's principal value of largest size. A coupling is the size of eQVzz/h, for the isotope's tabulated quadrupole moment Q (Stone, IAEA, INDC(NDS)-0833, 2021).", "The gradients are those of the magnetic state, whose order, uneven filling of the orbitals or slight distortion can give a site a gradient or an asymmetry that the structure's symmetry forbids. Where it makes a site's atoms differ, the largest is given. An NQR line leaves out the hyperfine field of that order, which would split it.", "The remaining notes are on the crystal's structure and ground state.", "Where the moments lie on non-metals, the gap in r²SCAN can be far narrower than a hybrid functional's.", "r²SCAN can choose the wrong magnetic order, or give one to a crystal that really has none."], "caution": "Some of these results are doubtful; see the notes after them.", "structure": {"cell": {"a": 4.344, "b": 5.534, "c": 3.285}, "sites": [["Na", "2a", 0, 0, 0], ["O", "4g", 0.1119, 0.4177, 0]], "relaxed_in": "r²SCAN", "starting_structure": "a measured one from the Crystallography Open Database"}, "values": {"sites": {"Na": {"Vzz_1e21_V_per_m2": -0.61, "asymmetry": 0.42, "Vzz_axis": "along b", "isotope": "23Na", "quadrupole_coupling_size_MHz": 1.54, "highest_NQR_line_MHz": 0.793}, "O": {"Vzz_1e21_V_per_m2": -25.8, "asymmetry": 0.81, "isotope": "17O", "quadrupole_coupling_size_MHz": 16.0, "highest_NQR_line_MHz": 4.36}}}, "ground_state": {"method": "r²SCAN", "program": "dft", "energy_above_hull_meV_per_atom": 0, "magnetic_order": "antiferromagnetic"}, "notes_on_the_results": {"notes": ["Where the asymmetry is near 1, Vzz's sign and axis say little."]}, "run_times": {"this_property": ["r²SCAN single point with electric field gradients (12 atoms, 240 k-points, spin-polarised): 11 s on 16 vCPUs (AMD EPYC)."]}}